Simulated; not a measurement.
{"formula": "LaBi3Te6", "space_group": "P2_1/m", "property": "point defect", "of": {"defect": "interstitial H"}, "method": {"name": "r²SCAN+rVV10 supercell at one k-point, searched from several starting structures in PBEsol, corrected for its size, and set against HSE06's band edges", "program": "VASP 6.6.1, with our DFT code for the band edges and the permittivity, and pydefect 0.10.1 for the correction", "known_error": "Hydrogen's levels were 0.07 eV from measured ones on average in eight semiconductors; formation energies were 0.5 eV off for Schottky and Frenkel pairs, nearly all in halides, and a like calculation of neutral oxygen vacancies was 0.8 eV off."}, "notes": ["Charges from +1 to −1 were calculated, in a supercell of 60 atoms whose images lie 13.1 Å apart. There, at one mean-value k-point, away from Γ, VASP relaxed eleven defect structures with PBEsol, and then, with r²SCAN+rVV10, the best at each charge that the defect held. A relaxation stops, often at its first step in the second functional, once it is predicted to gain under 4 meV more in the first or 8 meV in the second, and that gain is counted. One that runs out of steps may have up to 50 meV left. The size correction (after Kumagai and Oba) uses a static permittivity of 25 to 43 by axis.", "H₂ is taken as no richer than at 1000 K and 1 bar, and all else is at 0 K.", "Only its likeliest places were calculated, so a lower one may have been missed. Only the nearest neighbours are listed, so longer bonds may be left out.", "The remaining notes are on the crystal's structure and ground state.", "The ground state's band edges weren't searched for again with spin–orbit coupling, so its gap with that may be too wide. The ground state's two gaps alone don't show whether spin–orbit coupling has inverted the bands.", "Without spin–orbit coupling, the gap in r²SCAN+rVV10 of a compound of Pb, Bi or Po can be far wider than the real one, as it is in PbTe and Bi₂Te₃.", "With spin–orbit coupling a gap in r²SCAN+rVV10 is usually too narrow, unless the bands are inverted, so it needn't be nearer the real one than the gap without."], "values": {"host_band_gap_eV": 1.13, "stable_charges": [1, -1], "transition_levels": [{"charges": "+1/-1", "above_valence_band_eV": 0.67, "below_conduction_band_eV": 0.45}], "formation_energy_with_fermi_level_at_valence_band_top_eV": {"+1": 1.09, "-1": 2.43}, "formation_energy_with_fermi_level_in_mid_gap_eV": 1.65, "growth_for_these_energies": {"favours_the_defect": "most", "chemical_potentials_from_elements_at_0_K_eV": {"H": -0.71}, "in_equilibrium_with": ["H₂ gas at 1000 K and 1 bar"]}}, "structure": {"cell": {"a": 13.141, "b": 4.403, "c": 13.132, "beta": 110.34}, "sites": [["La", "2e", 0.1959, 0.25, 0.0437], ["Bi", "2e", 0.3423, 0.25, 0.4501], ["Bi", "2e", 0.6028, 0.25, 0.1483], ["Bi", "2e", 0.9598, 0.25, 0.6953], ["Te", "2e", 0.1217, 0.25, 0.4759], ["Te", "2e", 0.2342, 0.25, 0.8005], ["Te", "2e", 0.5626, 0.25, 0.3862], ["Te", "2e", 0.6011, 0.25, 0.9201], ["Te", "2e", 0.7577, 0.25, 0.7478], ["Te", "2e", 0.9721, 0.25, 0.1081]], "relaxed_in": "r²SCAN+rVV10", "starting_structure": "a calculated one from the Alexandria database"}, "ground_state": {"method": "r²SCAN+rVV10", "program": "our DFT code", "energy_above_hull_meV_per_atom": 27, "magnetic_order": "none"}, "notes_on_the_results": {"notes": ["Aligned by the mean electrostatic potential, HSE06's valence-band top lies 0.15 eV below r²SCAN+rVV10's, and its conduction-band bottom 0.08 eV above r²SCAN+rVV10's, whose gap is 0.90 eV with the supercell's settings. These values leave out spin–orbit coupling, which narrows the ground state's gap by 0.79 eV. Unless it is said below, a deep level stays put while those edges move, so its depth changes by that edge's shift.", "The level (+1/−1) takes more than one electron at once (negative U), and there the charge 0 lies 0.44 eV higher by a hydrogen-like estimate.", "At a charge of +1, it has 1 Te at 1.68 Å. At a charge of −1, it has 1 Bi at 1.89 Å, and one Bi atom has moved 1.0 Å towards it."]}, "run_times": {"this_property": ["Our DFT code, r²SCAN single point (20 atoms, 18 k-points): 17 s on 4 vCPUs (AMD EPYC).", "Our DFT code, r²SCAN single point (20 atoms, 56 k-points): 16 s on 16 vCPUs (AMD EPYC).", "Our DFT code, r²SCAN single point with band energies, 4 runs (20 atoms): from 13 s (36 k-points, bands at 4 k-points) to 28 s (18 k-points, bands at 45 k-points) on 16 vCPUs (AMD EPYC), summing to 90 s.", "Our DFT code, HSE06 single point with band energies (20 atoms, 18 k-points, bands at 3 k-points): 6.2 min on 32 vCPUs (AMD EPYC).", "Our DFT code, r²SCAN DFPT Γ-point phonons, permittivity and Born charges with their ground state (20 atoms, 36 k-points, 256-point k-mesh for the field's response in a reduced basis): 54 min on 16 vCPUs (AMD EPYC).", "Our DFT code, r²SCAN DFPT permittivity and Born charges with their ground state (20 atoms, 140 k-points, further k-points of its own for the field's response): 6.6 min on 16 vCPUs (AMD EPYC).", "pydefect, finite-size charge corrections, 11 runs: 2 s each on 4 vCPUs (Intel Xeon), summing to 22 s.", "Its runs, timed or not, include those on the perfect crystal, and any on an element, but not those behind its hull of competing phases."]}}